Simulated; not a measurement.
{"formula": "BiF5", "space_group": "C2/c", "property": "spin–orbit splittings at the band edges", "method": {"name": "r²SCAN with spin–orbit coupling", "program": "dft", "known_error": "In our tests on 11 semiconductors with no atom heavier than tellurium, r²SCAN's split-off energies were typically 5% under the measured ones (in Carrier and Wei, arXiv:cond-mat/0403409), while its gaps are usually too narrow, and its spin splittings have had only one test against measurement (Sakano et al., arXiv:1205.3005)."}, "notes": ["The bands, and so the gap, were made self-consistent with spin–orbit coupling, with no atom moved.", "The crystal has an inversion, which with time reversal keeps every level twofold, so no band's spins are split.", "Coordinates of k are in the reciprocal axes of the conventional cell.", "The remaining notes are on the crystal's structure and ground state.", "The gap of a halide in r²SCAN+rVV10 is typically 25 to 35% too narrow, by our tests."], "caution": "The crystal's structure or ground state is in some doubt; see the notes after the results.", "structure": {"cell": {"a": 9.681, "b": 4.891, "c": 7.96, "beta": 115.15}, "sites": [["Bi", "4a", 0, 0, 0], ["F", "4e", 0, 0.1624, 0.25], ["F", "8f", 0.0953, 0.3296, 0.9542], ["F", "8f", 0.2026, 0.1582, 0.6457]], "relaxed_in": "r²SCAN+rVV10", "starting_structure": "a calculated one from the Alexandria database"}, "values": {"r²SCAN_gap_without_the_coupling_eV": 2.8, "r²SCAN_gap_with_the_coupling_eV": 2.84, "valence_top_at": "zone-boundary point k = (0.5, 0.5, 0)", "conduction_bottom_at": "Γ", "valence_spin_splitting_meV": 0, "valence_spin_splitting_coefficient_α_eV_Å": 0, "conduction_spin_splitting_meV": 0, "conduction_spin_splitting_coefficient_α_eV_Å": 0}, "ground_state": {"method": "r²SCAN+rVV10", "program": "dft", "energy_above_hull_meV_per_atom": 7, "magnetic_order": "none"}, "notes_on_the_results": {"notes": ["Without the coupling, neither edge is a threefold level that lies clear of the other bands, so no split-off energy is given.", "The remaining notes are on the crystal's structure and ground state.", "The crystal's relaxation moved far from the starting structure.", "The crystal lies 7 meV per atom above another structure of this formula, a measured one (COD 1537392) in space group I4/m."]}, "run_times": {"this_property": ["r²SCAN single point, 2 runs (12 atoms): 8 s (60 k-points) and 15 s (240 k-points) on 4 vCPUs (AMD EPYC).", "r²SCAN single point with band energies (12 atoms, 60 k-points, bands at 135 k-points): 8 s on 16 vCPUs (AMD EPYC).", "r²SCAN single point with band energies (12 atoms, 60 k-points, bands at 45 k-points): 11 s on 4 vCPUs (AMD EPYC).", "r²SCAN+SOC single point with band energies (12 atoms, 60 k-points, with a search for the band edges over many further k-points): 12 s on 16 vCPUs (AMD EPYC).", "Together these used 7.6 vCPU-minutes."]}}